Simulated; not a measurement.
{"formula": "C12H16N2O5S", "space_group": "P-1", "property": "relaxed structure and formation energy", "method": {"name": "r²SCAN+rVV10", "program": "dft", "known_error": "On molecular and organic crystals with hydrogen in our tests, none with a Hubbard U, it put 14 formation energies 0.1 eV per atom below their measured enthalpies, and made volumes 5% too small, on average. Its competing phases and elements may have used any of our builds. Put on one zero, their energies agreed within 0.13 meV per atom in nine of ten, but about one magnetic run in fifty ended in another state."}, "notes": ["The hull is built from a list of measured and predicted phases of these elements, in the same method. Most of those were relaxed by a learned potential and then loosely by DFT, which in a few left the potential's cell as it was.", "The formation energy leaves out zero-point energy, which matters with so much hydrogen, and in our tests those of compounds rich in N–H bonds lay 0.06 to 0.19 eV per atom below their measured enthalpies.", "The cohesive energy is relative to free atoms, and not to free molecules.", "An organic compound can lie far above the hull and still keep, since its bonds change only over high barriers.", "The groups are judged by their atoms' distances, and leave out bonds to metals.", "A label such as C1 counts that element's sites, in the structure's order.", "The formation energy is relative to graphite, H₂ molecules, O₂ molecules, N₂ molecules and orthorhombic S₈.", "Our list of phases has no other structure of this formula, so none was compared.", "In a crystal of molecules, the gap in r²SCAN+rVV10 was typically 35 to 45% narrower than by G₀W₀ in our tests."], "values": {"formation_energy_eV_per_atom": -0.371, "energy_above_hull_meV_per_atom": 167, "cohesive_energy_eV_per_atom": 4.73, "band_gap_eV": 3.59, "gap_is_direct": true, "least_direct_gap_eV": 3.59, "density_g_per_cm3": 1.51, "volume_Å3_per_atom": 9.17, "magnetic_order": "none", "covalent_groups_of_non_metals_per_formula_unit": {"C7H7NO4S": 1, "C5H9NO": 1}, "dimensions_of_bonding": 0, "is_polar": false, "nearest_neighbours_Å": {"H–N": 1.02, "H–O": 1.03, "C–H": 1.08, "C–O": 1.22, "C–C": 1.38, "O–S": 1.44}, "neighbours": {"C1, C2, C9 and C11": "1 H at 1.08 Å and 2 C at 1.38 to 1.40 Å (C–C–C 119 to 120°)", "C3": "2 O at 1.22 and 1.32 Å (124° apart) and 1 C at 1.49 Å", "C4": "3 C (1 at 1.39, 1 at 1.40 and 1 at 1.49 Å)", "C5": "1 O at 1.26 Å, 1 N at 1.32 Å (O–C–N 120°) and 1 C at 1.50 Å", "C6": "2 C at 1.39 Å (121° apart) and 1 S at 1.77 Å", "C7": "2 H at 1.09 and 1.10 Å (107° apart), 1 N at 1.46 Å and 1 C at 1.51 Å (N–C–C 111°)", "C8, C10 and C12": "2 H at 1.09 to 1.10 Å (106 to 107° apart) and 2 C at 1.50 to 1.53 Å (C–C–C 110 to 115°)", "H1, H2, H5, H7, H8, H10, H11, H12, H13, H14, H15 and H16": "1 C at 1.08 to 1.10 Å", "H3 and H4": "1 N at 1.02 to 1.03 Å, facing 1 O at 1.81 to 1.82 Å (N–H···O 159 to 162°)", "H6": "1 O at 1.03 Å, facing 1 O at 1.51 Å (O–H···O 180°)", "H9": "1 N at 1.02 Å, facing 1 O at 2.04 Å (N–H···O 165°)", "O1 and O2": "1 C at 1.22 to 1.26 Å", "O3 and O5": "1 S at 1.44 to 1.45 Å", "O4": "1 H at 1.03 Å and 1 C at 1.32 Å", "N1": "1 H at 1.02 Å and 2 C at 1.32 and 1.46 Å (C–N–C 126°)", "N2": "2 H at 1.02 and 1.03 Å (113° apart) and 1 S at 1.61 Å", "S": "2 O at 1.44 and 1.45 Å (120° apart), 1 N at 1.61 Å and 1 C at 1.77 Å"}, "lowest_mixture_of_other_formulas": [{"formula": "C", "share_of_atoms": 0.324}, {"formula": "H2O", "space_group": "R-3", "share_of_atoms": 0.306, "formation_energy_eV_per_atom": -1.067, "structure_is_from": "the Materials Project"}, {"formula": "(NH4)2S", "space_group": "Fm-3m", "share_of_atoms": 0.178, "formation_energy_eV_per_atom": -0.377, "structure_is_from": "OQMD"}, {"formula": "(NH4)2CO3·H2O", "space_group": "Pnma", "share_of_atoms": 0.157, "formation_energy_eV_per_atom": -0.855, "structure_is_from": "OQMD"}, {"formula": "(NH4)2S5", "space_group": "P2_1/c", "share_of_atoms": 0.035, "formation_energy_eV_per_atom": -0.3, "structure_is_from": "the Materials Project"}], "energy_above_that_mixture_meV_per_atom": 167}, "structure": {"cell": {"a": 7.909, "b": 9.192, "c": 10.525, "alpha": 113.65, "beta": 105.85, "gamma": 93.99}, "sites": [["C", "2i", 0.0644, 0.2858, 0.4568], ["C", "2i", 0.1012, 0.2381, 0.5691], ["C", "2i", 0.133, 0.4688, 0.3487], ["C", "2i", 0.1799, 0.4154, 0.4677], ["C", "2i", 0.2037, 0.8106, 0.1699], ["C", "2i", 0.2549, 0.3198, 0.6913], ["C", "2i", 0.2386, 0.9695, 0.0336], ["C", "2i", 0.3009, 0.1196, 0.1795], ["C", "2i", 0.3343, 0.4948, 0.59], ["C", "2i", 0.3218, 0.9458, 0.3126], ["C", "2i", 0.3727, 0.4472, 0.7023], ["C", "2i", 0.4227, 0.0831, 0.2982], ["H", "2i", 0.0112, 0.1397, 0.5635], ["H", "2i", 0.0547, 0.7757, 0.6392], ["H", "2i", 0.0884, 0.7326, 0.9534], ["H", "2i", 0.0986, 0.3911, 0.9338], ["H", "2i", 0.1374, 0.988, 0.9506], ["H", "2i", 0.2046, 0.6283, 0.2882], ["H", "2i", 0.1833, 0.1577, 0.2087], ["H", "2i", 0.2325, 0.9919, 0.3766], ["H", "2i", 0.3089, 0.5111, 0.0112], ["H", "2i", 0.3511, 0.9398, -0.0077], ["H", "2i", 0.3693, 0.2177, 0.1666], ["H", "2i", 0.4236, 0.594, 0.5966], ["H", "2i", 0.4126, 0.8911, 0.3704], ["H", "2i", 0.4926, 0.5088, 0.7973], ["H", "2i", 0.4699, 0.1898, 0.4045], ["H", "2i", 0.4585, 0.9518, 0.7307], ["O", "2i", -0.0033, 0.4024, 0.2417], ["O", "2i", 0.1393, 0.6788, 0.1661], ["O", "2i", 0.1869, 0.1102, 0.7869], ["O", "2i", 0.2492, 0.5932, 0.3705], ["O", "2i", 0.4906, 0.2901, 0.9012], ["N", "2i", 0.1614, 0.8311, 0.0487], ["N", "2i", 0.2349, 0.3964, 0.9664], ["S", "2i", 0.2978, 0.2671, 0.8399]], "relaxed_in": "r²SCAN+rVV10", "before_relaxation": {"source": "a measured one from the Crystallography Open Database", "space_group": "P-1", "cell": {"a": 8.212, "b": 9.344, "c": 10.654, "alpha": 112.24, "beta": 106.4, "gamma": 95.74}, "sites": [["C", "2i", 0.0662, 0.2847, 0.4563], ["C", "2i", 0.1005, 0.2392, 0.5689], ["C", "2i", 0.133, 0.4619, 0.345], ["C", "2i", 0.177, 0.4125, 0.4658], ["C", "2i", 0.2141, 0.8098, 0.1702], ["C", "2i", 0.2473, 0.3231, 0.6905], ["C", "2i", 0.254, 0.9709, 0.0388], ["C", "2i", 0.3196, 0.114, 0.1803], ["C", "2i", 0.3245, 0.4937, 0.588], ["C", "2i", 0.3295, 0.9418, 0.3102], ["C", "2i", 0.3601, 0.4499, 0.7001], ["C", "2i", 0.4288, 0.0777, 0.298], ["H", "2i", 0.0257, 0.1533, 0.5627], ["H", "2i", 0.0321, 0.7713, 0.6262], ["H", "2i", 0.114, 0.754, 0.973], ["H", "2i", 0.132, 0.386, 0.936], ["H", "2i", 0.167, 0.9919, 0.9689], ["H", "2i", 0.207, 0.616, 0.3], ["H", "2i", 0.2214, 0.1506, 0.2045], ["H", "2i", 0.2586, 0.9834, 0.3684], ["H", "2i", 0.295, 0.491, 0.003], ["H", "2i", 0.3498, 0.9495, 0.0035], ["H", "2i", 0.3886, 0.1986, 0.1724], ["H", "2i", 0.4003, 0.5789, 0.594], ["H", "2i", 0.4129, 0.8986, 0.3615], ["H", "2i", 0.4593, 0.5051, 0.782], ["H", "2i", 0.4655, 0.1715, 0.3893], ["H", "2i", 0.4673, 0.9493, 0.7218], ["O", "2i", 0.0059, 0.3932, 0.2379], ["O", "2i", 0.1473, 0.6801, 0.1648], ["O", "2i", 0.1812, 0.1177, 0.7882], ["O", "2i", 0.2441, 0.5888, 0.3685], ["O", "2i", 0.475, 0.2975, 0.9008], ["N", "2i", 0.1776, 0.8321, 0.0516], ["N", "2i", 0.2306, 0.3942, 0.9598], ["S", "2i", 0.2894, 0.2717, 0.8391]]}}, "measured": ["Measured at 298 K: a = 8.212 Å, b = 9.344 Å, c = 10.654 Å, α = 112.24°, β = 106.40° and γ = 95.74° (Chem.Commun., 2015; COD 7117965). The relaxed volume is 6.5% smaller. In the measured cell, the relaxed fractional coordinates put every atom but H within 0.17 Å of its measured place, and every H within 0.34 Å. A measured place of H is often rough, above all where it was found with X-rays, which hardly see H and put it too near the atom that it is bonded to."], "notes_on_the_results": {"notes": ["DFT reaches this structure both by itself and after a learned potential has taken the relaxation's first steps. No distortion of lower symmetry was looked for, except any that an order of spins or orbitals brings, so the crystal may be unstable against one.", "Its volume ends 6% smaller than in the measured structure from which it began. The calculation leaves out thermal and zero-point expansion.", "The strongest bonds, judged by their lengths, form separate C₇H₇O₄NS and C₅H₉ON groups, and the shortest contact between those is H–O at 1.51 Å. Between atoms other than H it is O–O at 2.54 Å.", "No moments survive from a start with parallel spins.", "The band gap is direct, at the zone-boundary point k = (0.5, −0.5, 0). The valence bands are as high at a point near k = (0.44, 0.33, −0.25), to within 0.01 eV. The conduction bands are as low at the zone-boundary point k = (0.5, 0, 0), to within 0.01 eV. Here k is in the reciprocal axes of the conventional cell."]}, "run_times": {"relaxation_and_ground_state": ["The learned potential PET-MAD, first guess at the structure, which DFT may not use (72 atoms): 2.3 min on 4 vCPUs (AMD EPYC).", "r²SCAN+rVV10 single point, 2 runs (72 atoms, 18 k-points, spin-polarised): 16 to 24 s each on 16 vCPUs.", "r²SCAN+rVV10 relaxation, 4 runs (72 atoms): from 19 s (12 k-points, 13 steps) to 45 s (80 k-points, 2 steps) on 16 vCPUs, summing to 2.0 min.", "r²SCAN+rVV10 single point with band energies, 2 runs (72 atoms, 18 k-points): 46 s (bands at 68 k-points) and 52 s (bands at 78 k-points) on 16 vCPUs (Intel Xeon).", "Together these used 78 vCPU-minutes."]}}